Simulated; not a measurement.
{"fragment": "CH3", "formula": "CH3", "covered_by": "Cl*, 14 in the cell, or 10.0 a nm²", "face": "Al₃Ti(110)", "about": "Part of a network of reactions for the thermal atomic layer deposition of Al3Ti on itself. The slab was cut from the crystal at rev-vdW-DF2's lattice (a = 3.833, c = 8.610 Å), and is 8.1 Å thick, with its lowest 57% of atoms held and Al outermost. In rev-vdW-DF2 it had the lowest surface energy of 23 endings of 9 low-index faces that aren't polar, each in its smallest cell, at chemical potentials midway between those of the film's equilibria with its two neighbouring solids. In rev-vdW-DF2's tests of this slab with Cl, CO and an adatom, a finer k-mesh than the energies' moved an energy of adsorption by up to 0.03 eV (1.9%), a wider cell (where the site was the same) by 0.007 eV (0.5%), and more held layers by 0.07 eV (4.5%), where the percentages are of those energies' mean size.", "method": "Plane-wave PAW DFT in our DFT code. rev-vdW-DF2 made the structures and vibrations, from starts that learned potentials proposed, and r²SCAN+rVV10, optB88-vdW and RPBE are single points on those structures. optB88-vdW is close kin to rev-vdW-DF2, so their agreement shows little. RPBE has no dispersion, so it binds large fragments too weakly, to the slab and to each other. A star marks what is adsorbed. Energies are electronic, with no zero-point energy unless they say so. PET-MAD ran with D3 dispersion. The slab is Al66Ti18, with its lowest 48 atoms held, in a cell of 1.40 nm² by 25 Å, with a dipole correction. Its k-mesh is 2×2 shifted for structures and 3×3 shifted for energies, which are extrapolated from a Gaussian smearing of 0.2 eV. Each energy had a search for lower electronic states. rev-vdW-DF2's also tested for a magnet, and the other methods have spin only where it found one. In a bond or a structure the slab's atoms are marked (s) and the layer's (l), and z is from the slab's highest atom under the layer alone. Atoms count as bonded within 1.22 times the sum of their covalent radii plus 0.1 Å, and hollows of different stacking aren't told apart. Wavenumbers are with the slab held still, so by the reduced mass the stretch of a bond to one of its atoms is too low, by up to about half where that atom is much the lighter. The layer is held still too, so the stretch of a heavy atom's bond to one of its light atoms can be several times too low. The layer's copies are spectators, and whatever the equation names is added to them. Every structure has that same count, which stay whole on the slab but are arranged anew, and its energy is taken against the layer alone, as its own search arranged it, which needn't be the lowest way. What is added can squeeze the spectators into the rest of a small cell, which can cost more than on a wide face at this coverage. Only a metal atom that is added, bare or in a complex, may bond to spectators, and not if one of its ligands is their like. Any other bond to one counts as another species, and so as another step. Whether such a layer would form, or last at a process's temperature, isn't tested here.", "the_layer_alone_in_rev-vdW-DF2": {"copies_by_their_bonds": {"Cl to 2 Al": 10, "Cl to 2 Al and 1 Ti": 4}, "it_rebuilds_the_face": "It moves atoms of the slab by up to about 1.5 Å."}, "known_errors": ["Against 9 binding energies of H, O and small molecules on Ru, Rh and Ir, derived from measurements, the mean absolute error was 0.33 eV (29% of the mean size) in rev-vdW-DF2, 0.49 (43%) in r²SCAN+rVV10, 0.33 (29%) in optB88-vdW and 0.29 (25%) in RPBE. In rev-vdW-DF2, all of them were too strong. RPBE's error is mostly that of NH₃ and two alkanes, which it binds too weakly or not at all. In rev-vdW-DF2, 7 differences between them of over 0.2 eV (0.61 on average) were 25% off, and 100% had the right sign. So rev-vdW-DF2 missed our pass mark (0.2 eV and 25%, with differences under 50% off and 85% right in sign). Trends between faces are barely tested. No measured case had a halogen, a precursor or a large ligand, or was on Mo or a compound.", "That check is of clean faces. Among spectators only two values were checked, water's binding among O on Ru and CO's barrier to burning among O on Rh (with 0.44 of a layer, against the measured 0.5), and the mean absolute error was 0.18 eV (20% of the mean size) in rev-vdW-DF2, 0.33 (37%) in r²SCAN+rVV10, 0.18 (21%) in optB88-vdW and 0.27 (30%) in RPBE. These are too few for a pass.", "A lower arrangement may exist. A fragment that is no step's reactant has seldom had such a start.", "Of 161 random states and tops on covered faces, a search twice as long from another seed found one lower by over 0.1 eV for 29 (18%), by 1.12 eV at most, and only a higher one for 25. It found one for 1 of the 2 that had none.", "In 14 random cases with no spin in the narrower cells, VASP's r²SCAN+rVV10 gave the saddles' heights over their two ends within 0.008 eV of this program's on average (1.0% of their mean size), and 0.04 eV at worst."], "search": "The learned potential PET-MAD relaxed 124 starts, and then 64 changes to the lowest. Some were set aside, as one of the slab's atoms left its site (31 starts); it bonded to a spectator (10 starts); a spectator rose out of contact with the slab (8 starts). Another learned potential relaxed the lowest again. DFT relaxed 5 of the proposed structures.", "reaction": "CH3(g) → CH3*", "its_energy_eV": {"covered": {"rev-vdW-DF2": -1.25, "r²SCAN+rVV10": -0.98, "optB88-vdW": -1.32, "RPBE": -0.54, "range": "0.78 eV, 76% of their mean size (0.34 eV without RPBE)", "signs": "agree"}, "clean": {"rev-vdW-DF2": -1.94, "r²SCAN+rVV10": -1.76, "optB88-vdW": -1.95, "RPBE": -1.61}}, "rise_from_the_clean_face_eV": {"r²SCAN+rVV10": 0.78, "optB88-vdW": 0.63, "RPBE": 1.07, "signs": "agree"}, "in_rev-vdW-DF2": {"bonded": "C to 1 Al", "bonded_on_the_clean_face": "C to 1 Al", "bonds_to_the_slab_Å": {"C1–Al(s)": [1.98]}, "own_bonds_Å": {"C1–H2": 1.1, "C1–H3": 1.1, "C1–H4": 1.1}, "bader_charge_e": -0.67, "bader_charges_e": {"C1": -0.68, "H2": 0.01, "H3": 0.01, "H4": 0.0}, "work_function_eV": {"the_layer_alone": 5.03, "with_it": 5.12}, "to_the_nearest_spectators_Å": ["H3–Cl(l) 2.67", "H2–Cl(l) 2.80", "H2–Cl(l) 3.00"], "structure_Å": "C1 0.00 0.00 2.29; H2 1.01 0.43 2.30; H3 -0.69 0.76 2.67; H4 -0.02 -0.85 2.99; Al(s) -0.54 -0.67 0.51; Cl(l) -2.39 2.42 1.44; Cl(l) 2.98 -1.10 1.02; Cl(l) 3.04 2.52 1.57"}, "doubts": ["Some of these results are doubtful; see the notes after them."], "notes_on_the_results": {"doubts": ["CH3*, with the layer, moves an atom of the slab by about 1.96 Å, so it doesn't simply lie on the face as that was cut.", "In rev-vdW-DF2 1 of 5 starts of CH3* didn't stay as they were. The lowest of those moved an atom of the surface by 2.1 Å, 0.05 eV below the given state, which may be short-lived."]}, "run_times": ["a search for a fragment's layers with the learned potential PET-MAD (108 atoms): 3,457 s on 16 vCPUs (AMD EPYC).", "anneals by molecular dynamics, and relaxations with a learned potential, and not DFT (98 atoms): 117 s on one shared H100.", "relaxations with a learned potential, and not DFT, 2 runs (98 to 102 atoms): 1 to 2 s each on one shared H100.", "rev-vdW-DF2 relaxation of a slab in our DFT code, 8 runs (98 to 102 atoms): 72 to 275 s each on 16 vCPUs (AMD EPYC, Intel Xeon).", "rev-vdW-DF2 single point on a slab in our DFT code, with a search for lower electronic states, 5 runs (98 to 102 atoms): 46 to 281 s each on 16 vCPUs (AMD EPYC, Intel Xeon).", "a search for a fragment's poses with the learned potential PET-MAD (88 atoms): 124 s on 16 vCPUs (AMD EPYC).", "a search for a fragment's poses among spectators with the learned potential PET-MAD (102 atoms): 748 s on 16 vCPUs (AMD EPYC).", "r²SCAN+rVV10 single point on a slab in our DFT code, with a search for lower electronic states, 3 runs (98 to 102 atoms): 122 to 357 s each on 16 vCPUs (AMD EPYC, Intel Xeon).", "optB88-vdW single point on a slab in our DFT code, with a search for lower electronic states, 3 runs (98 to 102 atoms): 58 to 103 s each on 16 vCPUs (AMD EPYC, Intel Xeon).", "RPBE single point on a slab in our DFT code, with a search for lower electronic states, 3 runs (98 to 102 atoms): 33 to 120 s each on 16 vCPUs (AMD EPYC, Intel Xeon).", "rev-vdW-DF2 force constants of an adsorbate by finite differences in our DFT code (102 atoms): 278 s on 16 vCPUs (AMD EPYC)."]}